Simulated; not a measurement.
{"formula": "Y3Rh2Ir", "space_group": "P4/mmm", "property": "plasma frequency and Fermi velocity", "method": {"name": "r²SCAN", "program": "The DFT code and BoltzTraP2 26.3.1", "known_error": "In our tests on 28 metals, its plasma frequencies missed the measured ones by 13% in the median and were mostly too high, most of all in the magnets Fe and FeSn, at 1.7 and 2.6 times the measured."}, "notes": ["BoltzTraP2 interpolated the bands from 15120 irreducible k-points. The sums over the Fermi surface are at 300 K, without spin–orbit coupling. The plasma frequency is Drude's, unscreened. All electrons are taken to have one mean free path λ, which isn't calculated. Correlations that make electrons heavier are left out.", "These are the figures of the magnetic order that is given, and can change much with that order."], "caution": "The crystal's structure or ground state is in some doubt; see the notes after the results.", "structure": {"cell": {"a": 3.408, "c": 10.31}, "sites": [["Y", "1a", 0, 0, 0], ["Y", "2g", 0, 0, 0.3344], ["Rh", "2h", 0.5, 0.5, 0.1651], ["Ir", "1d", 0.5, 0.5, 0.5]], "relaxed_in": "r²SCAN", "starting_structure": "a calculated one from the Alexandria database"}, "values": {"plasma_frequency_eV": 3.82, "rms_fermi_velocity_1e5_m_per_s": 5.52, "resistivity_times_mean_free_path_1e-16_ohm_m2": 20.8, "lowest_plasma_frequency_eV": 3.53, "highest_plasma_frequency_eV": 4.35, "resistivity_times_mean_free_path_along_best_axis_1e-16_ohm_m2": 16.5, "resistivity_times_mean_free_path_along_worst_axis_1e-16_ohm_m2": 23.9, "spin_polarisation_of_current_percent": -2}, "ground_state": {"method": "r²SCAN", "program": "dft", "energy_above_hull_meV_per_atom": 11, "magnetic_order": "ferromagnetic", "kind_of_order_is_decided_in_this_method": false}, "notes_on_the_results": {"notes": ["The plasma frequency is 3.53 eV in the ab plane and 4.35 along c, with a root mean square of 3.82.", "The resistivity times λ is 23.9 × 10⁻¹⁶ Ω m² in the ab plane and 16.5 along c, with a harmonic mean of 20.8.", "The mean plasma frequency is 2.67 eV for the majority spin and 2.73 eV for the minority spin, which add in squares. In these sums the two spins have 0.17 and 0.19 states per eV and atom, with root-mean-square velocities of 5.58 and 5.47 × 10⁵ m/s. With one relaxation time, the current's spin polarisation is 2%, in favour of the minority spin.", "The remaining notes are on the crystal's structure and ground state.", "The crystal lies 11 meV per atom above another structure of this formula, one from Alexandria in space group P-3m1.", "The magnetic order is undecided, since the lowest states are too close to rank with confidence. DFT often gives a metal weak moments that the real one lacks, so this one's may not be real."]}, "run_times": {"this_property": ["r²SCAN single point with band energies, 42 runs (6 atoms, 800 k-points, spin-polarised): from 14 s (bands at 180 k-points) to 55 s (bands at 825 k-points) on 16 vCPUs (Intel Xeon), summing to 19 min.", "BoltzTraP2, band interpolation and Boltzmann transport, 5 runs (6 atoms, 14 bands): from 15 s (72 irreducible k-points) to 86 s (2,730 irreducible k-points) on 4 vCPUs (AMD EPYC), summing to 3.1 min.", "BoltzTraP2, band interpolation and Boltzmann transport, 2 runs (6 atoms, 14 bands): 5.2 min (7,420 irreducible k-points) and 19 min (15,120 irreducible k-points) on 32 vCPUs (Intel Xeon).", "Together these used 18 vCPU-hours."]}}